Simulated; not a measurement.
{"formula": "RbAu(IO3)4", "space_group": "C2", "property": "dielectric response", "method": {"name": "r²SCAN perturbation theory, at 0 K", "program": "dft", "known_error": "In our tests against measurements, in r²SCAN, electronic permittivities under 5, in transition metals' compounds, were typically 10% off (4 crystals), and static ones under 20 were 4% off (85, mostly measured at room temperature)."}, "notes": ["The indices and the reflectance, at normal incidence, hold well below the gap and above the vibrations, and the polarisability is by Clausius and Mossotti's relation. A single permittivity is a mean over directions, and the single index and the reflectance follow from the mean electronic permittivity. The principal indices are listed lowest first, and the birefringence is their spread.", "Tensors have x along a and y in the plane of a and b, and a Born tensor is that of the atom at its site's listed position, with a row for each direction of the field. An element's sites are numbered in the structure's order.", "The listed frequencies are harmonic, at Γ and transverse, with each degenerate set given once. Stability away from Γ wasn't calculated.", "The static permittivity is for a cell that keeps its shape, so it leaves out any part from a piezoelectric strain.", "The values leave out spin–orbit coupling.", "The remaining notes are on the crystal's structure and ground state.", "In our tests on compounds of Rh, Ir, Pd, Pt or Au with oxygen or a halogen, the gap in r²SCAN was typically 30 to 50% narrower than HSE06's, which may itself be too wide."], "structure": {"cell": {"a": 13.637, "b": 5.549, "c": 8.395, "beta": 108.8}, "sites": [["Rb", "2a", 0, 0.0008, 0], ["Au", "2b", 0, 0.1697, 0.5], ["I", "4c", 0.1544, 0.4753, 0.3453], ["I", "4c", 0.1782, 0.4261, 0.833], ["O", "4c", 0.0297, 0.5481, 0.1996], ["O", "4c", 0.1007, 0.1513, 0.7307], ["O", "4c", 0.1185, 0.1665, 0.409], ["O", "4c", 0.15, 0.6371, 0.5292], ["O", "4c", 0.199, 0.3009, 0.04], ["O", "4c", 0.2025, 0.8355, 0.1973]], "relaxed_in": "r²SCAN", "starting_structure": "a measured one from the Crystallography Open Database"}, "values": {"static_permittivity": 8.41, "electronic_permittivity": 3.93, "ionic_permittivity": 4.48, "refractive_index": 1.98, "principal_refractive_indices": [1.803, 2.028, 2.107], "birefringence": 0.304, "reflectance_below_the_gap": 0.109, "electronic_polarisability_Å3_per_formula_unit": 35.5, "static_permittivity_tensor": [[8.16, 0, 0.07], [0, 6.4, 0], [0.07, 0, 10.7]], "electronic_permittivity_tensor": [[4.13, 0, 0.07], [0, 3.25, 0], [0.07, 0, 4.43]], "born_charges_e": [{"site": "Rb", "mean": 1.35, "tensor": [[1.36, 0, 0.11], [0, 1.3, 0], [-0.05, 0, 1.4]]}, {"site": "Au", "mean": 2.23, "tensor": [[3.29, 0, 0.45], [0, 0.43, 0], [0.15, 0, 2.98]]}, {"site": "I1", "mean": 3.61, "tensor": [[3.28, 1.83, -0.38], [0.53, 3.52, -0.21], [-0.41, -0.53, 4.04]]}, {"site": "I2", "mean": 4.1, "tensor": [[4.37, 1.15, 0.29], [0.33, 2.73, -0.19], [0.67, 1.29, 5.19]]}, {"site": "O1", "mean": -1.41, "tensor": [[-1.78, -0.15, -0.35], [-0.03, -0.9, 0.11], [-0.86, 0.29, -1.55]]}, {"site": "O2", "mean": -1.46, "tensor": [[-1.37, -0.92, -0.99], [-0.07, -0.82, 0], [-1.08, -1.29, -2.2]]}, {"site": "O3", "mean": -1.46, "tensor": [[-2.21, -0.76, 0.64], [-0.42, -1.26, 0.29], [0.63, 0.44, -0.91]]}, {"site": "O4", "mean": -1.48, "tensor": [[-0.89, -0.47, -0.25], [-0.07, -1.26, -0.25], [0.6, -0.32, -2.3]]}, {"site": "O5", "mean": -1.89, "tensor": [[-1.11, -0.05, 0.23], [0.31, -1.46, 0.51], [-0.12, 1.16, -3.11]]}, {"site": "O6", "mean": -1.79, "tensor": [[-2.61, -1.08, 0.54], [-0.52, -1.42, 0.31], [0.52, 0.59, -1.35]]}], "infrared_active_frequencies_cm-1": [60, 60, 65, 74, 80, 83, 88, 91, 100, 103, 112, 114, 120, 126, 127, 147, 162, 169, 171, 190, 208, 211, 218, 230, 267, 278, 304, 314, 321, 327, 335, 337, 347, 359, 363, 504, 504, 516, 526, 595, 641, 652, 721, 743, 747, 769, 776, 788, 810, 817, 822], "permittivity_that_each_adds": [0.06, 0.55, 0.07, 0.4, 0.23, 0.0, 0.01, 0.19, 0.41, 0.07, 0.09, 0.05, 0.06, 0.07, 0.03, 0.03, 0.0, 0.01, 0.05, 0.01, 0.01, 0.02, 0.0, 0.1, 0.14, 0.11, 0.32, 0.19, 0.12, 0.0, 0.1, 0.0, 0.05, 0.01, 0.0, 0.03, 0.03, 0.02, 0.01, 0.19, 0.27, 0.03, 0.01, 0.0, 0.2, 0.0, 0.11, 0.02, 0.0, 0.0, 0.01], "other_optical_frequencies_cm-1": [], "highest_polar_longitudinal_frequency_cm-1": 830}, "ground_state": {"method": "r²SCAN", "program": "dft", "energy_above_hull_meV_per_atom": 0, "magnetic_order": "none"}, "notes_on_the_results": {"notes": ["Of the 4.48 that the ions add to the mean permittivity, 0.55 comes from the vibration at 60 cm⁻¹ (kinetic energy 53% I and 40% O), 0.41 from that at 100 cm⁻¹ (53% Rb, 27% I and 20% O) and 0.40 from that at 74 cm⁻¹ (36% Rb, 30% O and 26% I). The polar vibrations' mean frequency, weighted by what each adds and taken over inverse squares, is 107 cm⁻¹.", "The lowest optical vibration's kinetic energy is 58% I, 25% O and 15% Rb, and the highest one's 89% O and 11% I."]}, "run_times": {"this_property": ["r²SCAN DFPT Γ-point phonons, permittivity and Born charges with their ground state (18 atoms, 50 k-points, further k-points of its own for the field's response): 60 s on 16 vCPUs (AMD EPYC)."]}}